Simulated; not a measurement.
{"formula": "Tl5I4Cl", "space_group": "I4", "property": "refractive index and optical absorption", "method": {"name": "r²SCAN+rVV10 by independent particles, moved to HSE06's gap, without excitons, local fields, phonons or spin–orbit coupling", "program": "dft", "known_error": "In our tests on 54 crystals with direct gaps over 1.2 eV, it missed the refractive index measured below the gap by 3% on average, while Abbe numbers were about a quarter too high, and absorption near the edge was often only half the measured."}, "notes": ["If p, d or f levels of Tl and I form a band edge, spin–orbit coupling mixes them, which can brighten a weak or forbidden transition, though not one that parity forbids.", "The onsets share the error of HSE06's gap. In our tests on ten halides of Tl or Pb, HSE06 without spin–orbit coupling missed the measured gap by 0.3 eV on average, either way.", "In our tests on five halides of Tl or Pb, HSE06's gap with the coupling was 0.4 to 1.0 eV narrower than the measured one.", "Coordinates of k are in the reciprocal axes of the conventional cell.", "The remaining notes are on the crystal's structure and ground state.", "Without spin–orbit coupling, the gap in r²SCAN+rVV10 of a halide of Tl or Pb is typically about 10% too narrow.", "With spin–orbit coupling a gap in r²SCAN+rVV10 is usually too narrow, so it needn't be nearer the real one than the gap without."], "caution": "Some of these results are doubtful; see the notes after them.", "structure": {"cell": {"a": 10.758, "c": 6.87}, "sites": [["Tl", "2a", 0, 0, 0], ["Tl", "8c", 0.0979, 0.2761, 0.5176], ["I", "8c", 0.0868, 0.3077, 1.0219], ["Cl", "2a", 0, 0, 0.4526]], "relaxed_in": "r²SCAN+rVV10", "starting_structure": "a calculated one from the Alexandria database"}, "values": {"refractive_index_at_long_wavelengths": 2.35, "electronic_permittivity": 5.52, "refractive_index_at_589_nm": 2.53, "birefringence_at_long_wavelengths": 0.003, "birefringence_at_589_nm": 0.005, "abbe_number": null, "onset_of_direct_absorption_at_1_per_μm_eV": 2.75, "onset_above_band_gap_eV": 0.06, "onset_of_direct_absorption_at_10_per_μm_eV": 3.49, "direct_absorption_at_589_nm_per_μm": 0, "efficiency_of_an_ideal_solar_cell_0.5_μm_thick_by_direct_absorption_percent": 7.5}, "ground_state": {"method": "r²SCAN+rVV10", "program": "dft", "energy_above_hull_meV_per_atom": 34, "magnetic_order": "none"}, "notes_on_the_results": {"notes": ["Every transition is moved up by 0.37 eV, which makes the least direct gap 2.69 eV, as in HSE06. That is also its band gap.", "The transition across r²SCAN+rVV10's least direct gap, at the zone-boundary point k = (0.5, 0, 0.5), is weak: its Kane energy 2|p|²/m is 0.92 eV, as a mean over polarisations (1.0 across c and 0.68 along c). The first transition at that point whose mean Kane energy is 1 eV or more lies 1.20 eV higher.", "The polarisations' onsets lie close together: their spread, from where one reaches 1 per μm to where all do, is 0.05 eV.", "Up to 10 eV, the mean ε₂, smoothed by 0.1 eV, has peaks of 13 at 4.8 eV and 3.9 at 8.6 eV.", "The mean index rises by 0.1724 from 656 to 486 nm, for an Abbe number of 8.9, which doesn't count, since the crystal absorbs at or near those wavelengths.", "Sunlight (AM1.5G) offers 4.1 mA/cm² above the band gap of 2.69 eV, of which a film 500 nm thick on a mirror, with no reflection at its front, absorbs 3.4. With only the radiative loss of a perfect absorber with that gap, a film's efficiency would be 7.5%.", "Spin–orbit coupling, which is left out, narrows the least direct gap by 0.33 eV, and may move the onsets by as much. A solar cell's efficiency could be far from this one."]}, "run_times": {"this_property": ["HSE06 single point with band energies (10 atoms, 45 k-points, bands at 3 k-points): 73 s on 16 vCPUs (Intel Xeon).", "r²SCAN+rVV10 single point with independent-particle optics (10 atoms, 45 k-points, 137 bands, k·p interpolation between the k-points): 1.9 min on 4 vCPUs (Intel Xeon).", "r²SCAN+rVV10 single point with independent-particle optics (10 atoms, 45 k-points, 1 k-point for the optics, 22 empty bands): 89 s on 4 vCPUs (Intel Xeon).", "Together these used 33 vCPU-minutes."]}}